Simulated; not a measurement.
{"series": "elimination from an adsorbed fragment, as the site's atoms change (reaction: AsH₂* + H* → AsH* + H₂(g); crystal: Si; face: (001)-2×1; cover of the other sites: H; site: neighbouring atoms of two dimers in one row)", "what_changes": "the site's atoms", "about": "These values are gathered from the members' own records, and the series may have further members that aren't given here. A pair of members is compared in the methods that have both. The methods disagree on it if two put it in opposite orders, each by more than any stated margin, and it's otherwise too close to tell if one is within that margin. Signs are counted likewise. A percentage is null where the mean size is within the margin. Agreement between methods doesn't show that they're right.", "quantities": [{"quantity": "the reaction energy, in eV", "methods_and_checks": ["Plane-wave PAW DFT on slabs in the DFT code, with no zero-point terms. A learned potential proposed the structures, r²SCAN+rVV10 converged them, and any other method is a single point on those. This sort of step hasn't been checked against measurements. Where 17 of our saddles' energies from the gas were set against experiments, mostly for small molecules on silicon and metals, r²SCAN+rVV10 was off by 0.38 eV on average (70% of their mean size), and too low in 16. On the same structures the error was 0.30 eV (55%) in rev-vdW-DF2, 0.28 eV (51%) in RPBE. RPBE has no dispersion term, so can put a state that dispersion binds, as it does a large adsorbed molecule, far too high. The methods' agreement is therefore also counted without it."], "members": [{"member": "at neighbouring atoms of two dimers in one row (Ge–AsH₂ and Ge–H)", "r²SCAN+rVV10": 1.02, "HSE06-D3(BJ)": 1.08, "rev-vdW-DF2": 0.8, "RPBE": 0.75, "ωB97M-V": 1.2}, {"member": "at neighbouring atoms of two dimers in one row (Si–AsH₂ and Si–H)", "note": "Its own record lists a doubt.", "r²SCAN+rVV10": 1.25, "HSE06-D3(BJ)": 1.29, "rev-vdW-DF2": 1.07, "RPBE": 0.98}], "agreement": {"margin": 0.03, "all methods but RPBE": {"on_each_member's_sign": {"agree": 2, "disagree": 0}, "on_each_pair's_order": {"agree": 1, "disagree": 0}}, "all methods": {"on_each_member's_sign": {"agree": 2, "disagree": 0}, "on_each_pair's_order": {"agree": 1, "disagree": 0}}, "HSE06-D3(BJ) against r²SCAN+rVV10": {"on_each_member's_sign": {"agree": 2, "disagree": 0}, "on_each_pair's_order": {"agree": 1, "disagree": 0}, "mean_difference": 0.05, "mean_absolute_difference_as_percent_of_the_mean_size": 4.4, "mean_absolute_difference_in_changes_between_members_as_percent_of_their_mean_size": 8.7}, "rev-vdW-DF2 against r²SCAN+rVV10": {"on_each_member's_sign": {"agree": 2, "disagree": 0}, "on_each_pair's_order": {"agree": 1, "disagree": 0}, "mean_difference": -0.2, "mean_absolute_difference_as_percent_of_the_mean_size": 17.6, "mean_absolute_difference_in_changes_between_members_as_percent_of_their_mean_size": 17.4}, "RPBE against r²SCAN+rVV10": {"on_each_member's_sign": {"agree": 2, "disagree": 0}, "on_each_pair's_order": {"agree": 1, "disagree": 0}, "mean_difference": -0.27, "mean_absolute_difference_as_percent_of_the_mean_size": 23.8, "mean_absolute_difference_in_changes_between_members_as_percent_of_their_mean_size": 0.0}}}]}